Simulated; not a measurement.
{"formula": "Mg2AgIn", "space_group": "P4/mmm", "property": "optical response and colour of a metal", "method": {"name": "r²SCAN", "program": "dft", "known_error": "In our tests on 21 metals, its reflectance near 633 nm missed the measured one by 4 percentage points in the median, but by 19 to 28 in copper, TiN and AuAl₂, and in an earlier test by 38 in VN."}, "notes": ["The spectrum is that of independent particles, without local fields or spin–orbit coupling. The free electrons' damping isn't calculated, but taken as 0.1 eV. The transitions between bands are smeared by 0.1 eV, and their lifetimes, which would smooth peaks and dips, are left out.", "A reflectance is a flat surface's at normal incidence, and the colour is that of its mirror reflection in daylight. They and ε are means over polarisations. The film is free-standing and has that mean ε, and the sunlight is AM1.5G. The sphere is far smaller than the wavelength, and a value for a range is a mean over photon energy. The dip is the lowest clear local minimum from 390 to 750 nm, and its place is only rough.", "r²SCAN puts the filled d bands of Ag too high, so any transitions from them begin too low, in a true metal by some tenths of an eV.", "The lowest plasmon is taken as the first energy at which ε₁ rises through zero with an ε₂ under 2, or under 5 if that zero is sharp. The strongest peak of energy loss can lie far higher. Over 8 eV ε₁ often grazes zero, so the plasmon can be many eV wide, and another zero could have counted. Its energy hasn't been tested against measurement."], "values": {"unscreened_plasma_energy_of_free_electrons_eV": 8.05, "least_unscreened_plasma_energy_over_polarisations_eV": 7.96, "polarisation_of_plasmon_and_onset": "none, as they are those of the mean ε", "lowest_plasmon_eV": 10.76, "interband_onset_eV": null, "reflectance_percent": {"450 nm": 79, "550 nm": 85, "633 nm": 81, "650 nm": 82}, "permittivity_at_633_nm": {"ε1": -26, "ε2": 18}, "dip_in_reflectance": {"wavelength_nm": 620, "reflectance_percent": 81}, "interband_ε2": {"0.5 eV": 66, "0.75 eV": 82, "1 eV": 67, "1.25 eV": 28, "1.5 eV": 17, "2 eV": 17, "3 eV": 6.4, "5 eV": 1.5}, "plasmonic_quality_−ε1/ε2_at_633_nm": 1.4, "colour_CIELAB": {"L*": 93, "a*": -3, "b*": 2, "C*": 4}, "sunlight_absorbed_by_an_opaque_piece_percent": 15, "daylight_through_a_10_nm_film_percent": 20, "width_of_hyperbolic_range_eV": 0.0, "absorption_of_a_small_sphere_in_water_um2_per_um3": {"400 to 700 nm": 8.6, "700 to 1350 nm": 1.5}, "mean_interband_ε2_from_800_to_2500_nm": 52}, "structure": {"cell": {"a": 3.336, "c": 7.307}, "sites": [["Mg", "2g", 0, 0, 0.221], ["Ag", "1c", 0.5, 0.5, 0], ["In", "1d", 0.5, 0.5, 0.5]], "relaxed_in": "r²SCAN", "starting_structure": "a calculated one from the Alexandria database"}, "ground_state": {"method": "r²SCAN", "program": "dft", "energy_above_hull_meV_per_atom": 16, "magnetic_order": "none"}, "notes_on_the_results": {"notes": ["The free electrons' plasma energy is 8.05 eV (8.1 across c and 8.0 along c). With the transitions between bands, the lowest plasmon lies at 10.76 eV, where the mean ε₁ rises through zero and ε₂, with the free electrons' part, is 0.58.", "Up to 8 eV, the mean ε₂ of the transitions between bands has a local peak of 89 at 0.8 eV. It is already over 1 at 0.3 eV, the lowest energy that is looked at, so no onset is given. A clear window, in which it stays under 1 just above the plasmon, is looked for only where the plasmon lies under 5 eV.", "At 633 nm, depending on the polarisation, it reflects 82% across c and 80% along c, a contrast of 2 points.", "The absorption of a small sphere of it in water has no strong, clear peak between 0.5 and 5 eV, but rises to 286 μm² per μm³ by 5 eV. The sphere's plasmon needs ε₁ near −3.5 and a small ε₂.", "The remaining notes are on the crystal's structure and ground state.", "The crystal's relaxation began in space group Pmmm with 4 atoms in the primitive cell, and ended within 0.03 Å of the higher symmetry of space group P4/mmm."]}, "run_times": {"this_property": ["r²SCAN single point with independent-particle optics (4 atoms, 726 k-points, 24 empty bands, k·p interpolation between the k-points): 3.0 min on 4 vCPUs (AMD EPYC)."]}}